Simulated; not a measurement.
{"material": "amorphous Si₉₅Al₅ oxynitride with 95% N", "nominal_atomic_percent": {"Al": 2.14, "N": 54.38, "O": 2.86, "Si": 40.62}, "how_its_cells_were_made": "The learned potential PET-MAD-S 1.6 cooled 6 melts of about 102 atoms (starting temperature 3400 to 4400 K) at 75 to 97 K/ps, with its pressure corrected to DFT's, to 45% of their starting temperature, and then to 300 K in a few ps. VASP, in r²SCAN+rVV10 without spin, then relaxed each glass's atoms and volume at 0 K. Springs kept the hot anions from pairing. So fast a quench leaves more disorder than a real glass has, and the composition may really crystallise or unmix.", "cell": "Number 6 of 6. One cell's values scatter about the glass's.", "atoms_in_the_cell": {"Al": 2, "N": 56, "O": 3, "Si": 42}, "structure": {"method": "A learned potential's quench, last relaxed in r²SCAN+rVV10 by our DFT code.", "cubic_cell_side_angstrom": 10.449, "positions_angstrom": {"Al": [[7.55, 9.34, 8.46], [0.89, 9.62, 6.19]], "N": [[3.95, 4.16, 0.73], [2.07, 1.28, 9.37], [1.9, 9.08, 4.75], [7.75, 7.78, 2.01], [2.98, 1.55, 1.27], [4.06, 9.18, 8.54], [7.56, 0.71, 8.99], [10.37, 5.53, 9.5], [5.23, 0.35, 0.24], [5.99, 2.56, 6.99], [6.45, 8.45, 9.6], [2.85, 3.25, 6.4], [9.85, 7.29, 0.74], [7.82, 6.18, 9.97], [4.22, 10.03, 2.84], [5.3, 2.21, 2.49], [2.64, 1.25, 4.21], [0.5, 6.39, 3.94], [2.08, 7.27, 9.77], [4.14, 8.31, 0.69], [1.62, 5.77, 1.54], [6.37, 3.78, 0.39], [10.01, 8.9, 3.15], [0.64, 1.4, 1.9], [7.28, 3.43, 4.39], [5.29, 5.71, 8.85], [0.88, 1.15, 6.41], [5.61, 4.92, 2.92], [8.38, 1.97, 6.49], [10.16, 0.53, 8.98], [2.06, 3.74, 2.82], [8.26, 4.89, 2.01], [1.43, 5.56, 6.43], [4.56, 9.57, 5.42], [7.34, 6.29, 4.45], [6.41, 10.2, 6.96], [1.38, 8.99, 7.79], [9.27, 8.44, 8.81], [8.02, 2.17, 2.14], [7.75, 4.71, 6.86], [6.7, 7.15, 7.26], [0.48, 3.17, 8.04], [9.17, 2.85, 10.28], [3.7, 1.02, 6.94], [9.44, 0.95, 4.11], [7.43, 9.11, 4.39], [8.99, 10.42, 1.06], [0.05, 3.69, 5.39], [1.6, 3.63, 10.35], [3.06, 5.96, 4.12], [4.77, 5.49, 5.75], [4.17, 3.11, 8.92], [5.2, 7.5, 3.39], [1.24, 9.52, 0.17], [2.32, 8.14, 2.34], [3.5, 7.05, 7.14]], "O": [[9.65, 9.39, 5.89], [9.38, 6.59, 6.13], [6.43, 0.97, 4.47]], "Si": [[8.86, 1.05, 9.99], [7.3, 3.35, 6.13], [0.29, 9.36, 9.05], [4.3, 2.6, 7.3], [4.58, 10.01, 7.12], [1.72, 5.43, 3.22], [2.51, 1.67, 5.85], [9.28, 6.89, 9.46], [1.08, 8.14, 3.56], [5.11, 6.34, 7.19], [3.02, 5.98, 5.87], [0.84, 1.51, 8.18], [6.22, 10.01, 5.2], [9.79, 2.02, 5.52], [2.73, 8.06, 8.29], [6.93, 7.72, 3.53], [0.06, 3.81, 9.56], [2.97, 2.57, 10.01], [1.54, 0.72, 0.51], [7.13, 1.3, 7.47], [7.26, 4.88, 3.49], [6.78, 2.11, 3.39], [9.1, 9.69, 4.42], [8.28, 6.39, 1.19], [3.31, 10.04, 4.29], [7.77, 6.19, 6.2], [0.91, 6.39, 0.16], [5.1, 4.29, 9.76], [4.78, 5.92, 4.04], [7.97, 3.45, 0.96], [4.12, 8.39, 2.38], [5.04, 9.3, 10.04], [4.59, 0.83, 1.66], [5.25, 3.74, 1.76], [2.43, 8.36, 0.64], [9.19, 8.77, 1.63], [2.33, 4.31, 1.2], [9.44, 1.16, 2.35], [2.04, 2.04, 2.76], [1.26, 3.89, 6.68], [0.03, 5.63, 5.41], [6.56, 6.87, 9.06]]}}, "density": {"method": "The volume that VASP's r²SCAN+rVV10 gave after the learned potential's quench.", "known_error": "It was 4% from the measured density (root mean square) in 45 oxide glasses and dense films.", "g_per_cm3": 3.01}, "thermal_conductivity": {"method": "Calculated by the harmonic theory of Allen and Feldman, in r²SCAN+rVV10 without spin, by our plane-wave PAW DFT code. That relaxed the cell's atoms again at its volume, to 0.003 eV/Å, and found its force constants by perturbation theory, at 500 eV and Γ. They were interpolated to 4×4×4 wavevectors, with the long-ranged forces of the Born charges. A mode's diffusivity sums its couplings to the others by the heat flux, and we gave that sum's delta function a Gaussian's standard deviation of 1.8 meV, which is four spacings of the lower half of the modes. The modes have Bose–Einstein statistics, and the structure is frozen at every temperature. Anharmonicity, the long free paths of sound waves, any electrons' heat and a film's interfaces are left out.", "known_error": "It usually reads low, and it failed its check on films. For about 55 bulk oxide glasses at room temperature, it gave a median 0.8 of the measured value, and 0.65 to 1.1 for eight in ten. About a quarter of those were measured as diffusivities, which we multiplied by our own heat capacities. For 19 oxide and nitride films the median was 0.8 too, but that range was 0.5 to 1.6, and it predicted the changes between one laboratory's films no better than assuming none. In–Zn and In–Ga–Zn oxides read 0.45 to 0.75, and no oxide of Hf or Zr could be checked. Other temperatures are nearly unchecked, and the cold values can be much lower still, as Si₃N₄'s was at 100 K.", "cautions": ["Some of these results are doubtful; see the notes after them."], "at_300_k_w_per_m_k": 1.4, "along_x_y_and_z_at_300_k_w_per_m_k": [1.4, 1.34, 1.45], "by_temperature_w_per_m_k": {"100 K": 0.501, "150 K": 0.818, "200 K": 1.07, "250 K": 1.26, "300 K": 1.4, "400 K": 1.59, "500 K": 1.71, "600 K": 1.79}, "notes_on_the_results": {"cautions": ["In this cell, halving or doubling the Gaussian changes the value at 100 K by 20%."]}}, "dielectric_response": {"method": "Perturbation theory in r²SCAN+rVV10 by our DFT code, on a shifted 2×2×2 mesh, with the ions' part from the harmonic modes at Γ. One soft mode can dominate that part in a cell.", "known_error": "These weren't themselves checked against measurements. In 356 oxide cells both constants were a median 2% above those of a method in VASP, whose static constant erred by about 25% against measured oxides. That one was 1.6 to 1.8 times too high for five of nine films with much La or Zr, and only 0.4 to 0.6 of the four highest measured constants, those of Nb₂O₅, SrTa₂O₆, LaLuO₃ and a bismuth borate.", "electronic_dielectric_constant": 4.06, "static_dielectric_constant": 8.32, "mean_born_charges_e": {"Al": 2.88, "N": -2.44, "O": -2.01, "Si": 3.26}}, "run_times": ["r²SCAN+rVV10 relaxation, perturbation theory with a field and Allen–Feldman sums in our DFT code (103 atoms): 382 s on 16 vCPUs (AMD EPYC)."]}